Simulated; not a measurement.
{"formula": "Fe2O(CO3)2", "space_group": "C2/c", "property": "magnetic ground state among collinear orders", "method": {"name": "r²SCAN+U+rVV10 (U = 2.5 eV on Fe)", "program": "dft", "known_error": "On oxides and halides with a U in our tests, it told rightly whether a magnet has a net moment or is an antiferromagnet in 158 of 184, missed measured ordered moments by 0.3 μB on average, and gave an order to 10 of 11 that really have none. Its competing phases and elements may have used any of our builds. Put on one zero, their energies agreed within 0.13 meV per atom in nine of ten, but about one magnetic run in fifty ended in another state."}, "notes": ["The moments are spins alone, and a site's is that within a sphere whose radius is about 0.4 of its atom's shortest bond.", "A label such as O4 counts that element's sites, in the structure's order.", "In our tests on oxides, the gap in r²SCAN with a U missed measured ones by 0.5 eV on average, and was about as often too wide as too narrow."], "caution": "Some of these results are doubtful; see the notes after them.", "values": {"magnetic_order": "antiferromagnetic", "kind_of_order_is_decided_in_this_method": true, "net_moment_μB_per_formula_unit": 0.0, "site_moments_μB": {"Fe": [3.68, -3.68], "O4": [0.07, -0.07], "O3": [0.05, -0.05], "O2": [0.07, -0.07]}, "list_of_orders": [{"order": "spins opposed in none of the Fe–Fe pairs at 3.42 Å, all at 3.46 Å and all at 4.55 Å", "energy_meV_per_magnetic_atom": -168}, {"order": "spins opposed in none of the Fe–Fe pairs at 3.42 Å, all at 3.46 Å and half at 4.55 Å", "energy_meV_per_magnetic_atom": -168}, {"order": "spins opposed in half of the Fe–Fe pairs at 3.42 Å, all at 3.46 Å and all at 4.55 Å", "energy_meV_per_magnetic_atom": -168}, {"order": "the ground state's order (spins opposed in all of the Fe–Fe pairs at 3.42 Å, all at 3.46 Å and all at 4.55 Å)", "energy_meV_per_magnetic_atom": -167}, {"order": "parallel spins", "energy_meV_per_magnetic_atom": 0}]}, "structure": {"cell": {"a": 4.855, "b": 8.63, "c": 12.903, "beta": 92.27}, "sites": [["Fe", "8f", 0.05, 0.0862, 0.3822], ["C", "8f", 0.0665, 0.2386, 0.9052], ["O", "4e", 0, 0.0318, 0.25], ["O", "8f", 0.0592, 0.3649, 0.6122], ["O", "8f", 0.0603, 0.1174, 0.5592], ["O", "8f", 0.1758, 0.2731, 0.1093]], "relaxed_in": "r²SCAN+U+rVV10 (U = 2.5 eV on Fe)", "starting_structure": "a calculated one from the Alexandria database"}, "ground_state": {"method": "r²SCAN+U+rVV10", "program": "dft", "energy_above_hull_meV_per_atom": 85}, "notes_on_the_results": {"notes": ["By their coarse meshes of k-points, the list's energies can be several meV off.", "The crystal's relaxation began in space group P-1 with 22 atoms in the primitive cell, and ended within 0.03 Å of the higher symmetry of space group C2/c.", "The crystal's strongest bonds, judged by their lengths, formed layers before its relaxation, and now form a three-dimensional network.", "Spins are opposed in all of the Fe–Fe pairs at 3.43 Å and in all at 4.53 Å. The spins form alternating (001) layers, 3.0 to 3.4 Å apart. The pairs that O bridges at over 140° are Fe–O–Fe at 3.43 Å (149°), all opposed.", "This is the lowest state found from 19 collinear starts. The list's distances and energies, per Fe, are from rougher runs with fewer k-points, on the structure relaxed from parallel spins. With the two compared states relaxed and with the full k-points, this state lies 181 meV per Fe below parallel spins. The order that is lowest in the list has no final run to set against this one, so the pattern of the opposed spins is in doubt. The list leaves out further states, from −165 up.", "By our own fit to the orders' energies, the couplings compete. So a non-collinear order, which this search leaves out, is likely to be lower."]}}